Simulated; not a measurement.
{"formula": "La8Bi3Te4Se", "space_group": "R-3m", "property": "Bader charges", "method": {"name": "r²SCAN+rVV10, with Bader's analysis of the density", "program": "our DFT code", "known_error": "In our tests on over 100 crystals, our DFT code's and VASP's mean charges of an element differed by 0.01 e in the median, and by about 0.3 e at most, in perchlorates, where our DFT code's match a calculation with all the electrons."}, "notes": ["Sites are numbered by element in the order of the structure's list, and are given only where an element's atoms differ by 0.05 e or more.", "A Bader charge is not an oxidation state: in a salt it's usually smaller, and in an alloy it also counts how the atoms share the space.", "Our own script averages the atoms' charges, and gives any maximum of the density on a bond between two like atoms of a non-metal or metalloid to those atoms.", "Electrons between the atoms, as in an electride, count as an atom's unless the density has a maximum there.", "The values leave out spin–orbit coupling."], "values": {"mean_charges_e": {"La": 1.53, "Bi": -1.64, "Te": -1.44, "Se": -1.53}, "charges_of_unlike_sites_e": {"Te1": -1.4, "Te2": -1.45}, "mean_basin_volumes_Å3": {"La": 24.9, "Bi": 45.3, "Te": 43.5, "Se": 36.0}}, "structure": {"cell": {"a": 9.17, "c": 22.437}, "sites": [["La", "6c", 0, 0, 0.25], ["La", "18h", 0.1616, 0.8384, 0.5807], ["Bi", "9d", 0.5, 0, 0.5], ["Te", "3a", 0, 0, 0], ["Te", "9e", 0.5, 0, 0], ["Se", "3b", 0, 0, 0.5]], "relaxed_in": "r²SCAN+rVV10", "starting_structure": "a calculated one from the Alexandria database"}, "ground_state": {"method": "r²SCAN+rVV10", "program": "our DFT code", "energy_above_hull_meV_per_atom": 17, "magnetic_order": "none"}, "run_times": {"this_property": ["Our DFT code, r²SCAN+rVV10 single point with Bader charges (16 atoms, 432 k-points): 23 s on 16 vCPUs (AMD EPYC)."]}}